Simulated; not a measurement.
{"formula": "SrYAuTe3", "space_group": "P2_1/m", "property": "orbital make-up of the electronic states", "method": {"name": "r²SCAN+rVV10, with Löwdin's projections of the states", "program": "our DFT code", "known_error": "In our tests on 61 crystals, our DFT code and VASP agreed within 0.05 eV on a centre and 1 point on a share nine times in ten, but another choice of orbitals often changes a share by 10 to 60% of itself, and typically moves a centre by 0.1 eV, or by 0.3 for an early metal's d and 0.7 for a metal's p."}, "notes": ["Our DFT code projects the states on free atoms' orbitals, made orthogonal by Löwdin's method, and our own script averages over energy, so counts and shares are approximate.", "A shell's centre is the mean energy of the middle 80% of its filled states, over all its element's atoms, and its marks are the means around their 10% and 90% points. Its count includes its share of the bonds, so a formally empty shell has one too.", "Energies are from the valence-band top, and states are counted down to −12 eV, or −17 for Y 4d, Te 5s and Te 5p. A shell may have gaps between its marks, so its centre is a mean and needn't be a level. Weight in a distant band can pull a mark far out, and the centre too.", "The shares of the highest filled and the lowest empty state are means over any states that are degenerate with them. Those within 0.3 eV can differ, since a flatter band nearby can outweigh that state.", "The rest of the states lies in shells that aren't named, such as most elements' outer s, or in no orbital, as between the atoms. Most metals' empty p shells aren't projected on, so their neighbours' counts and shares take in part of that weight.", "The empty d shell of Sr is projected on for the shares, and not for the counts.", "The d shells of Sr and Y are wide enough to take in part of the neighbours' states, so their weight in the filled states can be too high.", "These states are calculated without spin–orbit coupling, which would split Au 5d and Te 5p.", "The remaining notes are on the crystal's structure and ground state.", "Without spin–orbit coupling, a narrow gap in r²SCAN+rVV10 of a compound of Sb, Te, Hg or Tl can be too wide as well as too narrow.", "With spin–orbit coupling a gap in r²SCAN+rVV10 is usually too narrow, so it needn't be nearer the real one than the gap without."], "structure": {"cell": {"a": 8.578, "b": 4.353, "c": 10.217, "beta": 104.07}, "sites": [["Sr", "2e", 0.2099, 0.25, 0.2756], ["Y", "2e", 0.6832, 0.25, 0.1679], ["Au", "2e", 0.0859, 0.25, 0.5896], ["Te", "2e", 0.076, 0.25, 0.8595], ["Te", "2e", 0.5748, 0.25, 0.8529], ["Te", "2e", 0.7264, 0.25, 0.4704]], "relaxed_in": "r²SCAN+rVV10", "starting_structure": "a calculated one from the Alexandria database"}, "values": {"filled_shells": {"Y 4d": {"electrons_per_atom": 1.9, "centre_eV": null, "lower_mark_eV": null, "upper_mark_eV": -1.4}, "Au 5d": {"electrons_per_atom": 9.8, "centre_eV": -4.23, "lower_mark_eV": -5.3, "upper_mark_eV": -2.1}, "Te 5s": {"electrons_per_atom": 1.8, "centre_eV": -11.18, "lower_mark_eV": -11.7, "upper_mark_eV": -9.1}, "Te 5p": {"electrons_per_atom": 4.8, "centre_eV": -2.6, "lower_mark_eV": -4.7, "upper_mark_eV": -1.1}}, "shares_within_0.3_eV_of_the_valence_band_top_percent": {"Te 5p": 71, "Au 5d": 19, "Sr 4d": 5, "Y 4d": 4, "the rest": 2}, "shares_within_0.3_eV_of_the_conduction_band_bottom_percent": {"Y 4d": 45, "Sr 4d": 24, "Te 5p": 13, "Te 5s": 2, "Au 5d": 1, "the rest": 15}, "shares_of_the_highest_filled_state_percent": {"Te 5p": 77, "Au 5d": 17, "Sr 4d": 3, "Y 4d": 2, "the rest": 1}, "shares_of_the_lowest_empty_state_percent": {"Y 4d": 49, "Sr 4d": 27, "Te 5p": 9, "Au 5d": 1, "Te 5s": 1, "the rest": 14}}, "ground_state": {"method": "r²SCAN+rVV10", "program": "our DFT code", "energy_above_hull_meV_per_atom": 13, "magnetic_order": "none"}, "notes_on_the_results": {"notes": ["Part of Y 4d lies far down, among the s bands, which pull its lower mark down to −9.5 eV, and can pull its centre too, which comes out at −3.17 eV, so neither is given as a value."]}, "run_times": {"this_property": ["Our DFT code, r²SCAN+rVV10 single point with density of states, 2 runs (12 atoms, 84 k-points, 546-point k-mesh for the density of states): 40 to 45 s each on 16 vCPUs (AMD EPYC).", "Of these, the runs added for the analysis of the shells (methods run: r²SCAN+rVV10) used 12 vCPU-minutes.", "Of these, the runs added for the analysis of the band edges (methods run: r²SCAN+rVV10) used 11 vCPU-minutes.", "A calculation may also rest on runs that weren't added for it."]}}